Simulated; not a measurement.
{"formula": "RhTi3S6", "space_group": "R-3", "property": "electric field gradients and quadrupole couplings", "method": {"name": "r²SCAN", "program": "dft", "known_error": "In our tests on 74 crystals, 83 quadrupole couplings of various elements lay typically 10% from the measured ones, and within 25% four times in five, though small ones can be far off."}, "notes": ["The gradients are for atoms at rest. Vzz is the tensor's principal value of largest size. A coupling is the size of eQVzz/h, for the isotope's tabulated quadrupole moment Q (Stone, IAEA, INDC(NDS)-0833, 2021). A site's number counts its element's sites in the structure's order."], "caution": "Some of these results are doubtful; see the notes after them.", "values": {"sites": {"Rh": {"Vzz_1e21_V_per_m2": 1.79, "asymmetry": 0.0}, "Ti1": {"Vzz_1e21_V_per_m2": -1.26, "asymmetry": 0.0, "Vzz_axis": "along c", "isotope": "49Ti", "quadrupole_coupling_size_MHz": 7.52, "highest_NQR_line_MHz": 1.61}, "Ti2": {"Vzz_1e21_V_per_m2": -1.82, "asymmetry": 0.0, "Vzz_axis": "along c", "isotope": "49Ti", "quadrupole_coupling_size_MHz": 10.8, "highest_NQR_line_MHz": 2.32}, "S": {"Vzz_1e21_V_per_m2": 6.13, "asymmetry": 0.24, "isotope": "33S", "quadrupole_coupling_size_MHz": 10.3, "highest_NQR_line_MHz": 5.2}}}, "structure": {"cell": {"a": 5.896, "c": 17.199}, "sites": [["Rh", "3a", 0, 0, 0], ["Ti", "3b", 0, 0, 0.5], ["Ti", "6c", 0, 0, 0.171], ["S", "18f", -0.0012, 0.3364, 0.2504]], "relaxed_in": "r²SCAN", "starting_structure": "a calculated one from the Alexandria database"}, "ground_state": {"method": "r²SCAN", "program": "dft", "energy_above_hull_meV_per_atom": 0, "magnetic_order": "none"}, "notes_on_the_results": {"notes": ["At Rh and S, a coarser mesh of k-points may change the gradient by up to a quarter, or by 0.04 × 10²¹ V/m² where it is small."]}, "run_times": {"this_property": ["r²SCAN single point with electric field gradients, 2 runs (10 atoms): 12 s (11×11×11 k-mesh) and 25 s (14×14×14 k-mesh) on 16 vCPUs (AMD EPYC)."]}}